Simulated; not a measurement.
{"formula": "CaPdZn2", "space_group": "Cmcm", "property": "plasma frequency and Fermi velocity", "method": {"name": "r²SCAN", "program": "The DFT code and BoltzTraP2 26.3.1", "known_error": "In our tests on 28 metals, its plasma frequencies missed the measured ones by 13% in the median and were mostly too high, most of all in the magnets Fe and FeSn, at 1.7 and 2.6 times the measured."}, "notes": ["BoltzTraP2 interpolated the bands from 1623 irreducible k-points. The sums over the Fermi surface are at 300 K, without spin–orbit coupling. The plasma frequency is Drude's, unscreened. All electrons are taken to have one mean free path λ, which isn't calculated. Correlations that make electrons heavier are left out."], "caution": "The crystal's structure or ground state is in some doubt; see the notes after the results.", "structure": {"cell": {"a": 4.297, "b": 9.957, "c": 7.003}, "sites": [["Ca", "4c", 0, 0.0738, 0.25], ["Pd", "4c", 0, 0.7855, 0.25], ["Zn", "8f", 0, 0.362, 0.061]], "relaxed_in": "r²SCAN", "starting_structure": "a calculated one from the Alexandria database"}, "values": {"plasma_frequency_eV": 5.09, "rms_fermi_velocity_1e5_m_per_s": 6.26, "resistivity_times_mean_free_path_1e-16_ohm_m2": 13.2, "lowest_plasma_frequency_eV": 3.84, "highest_plasma_frequency_eV": 6.07, "resistivity_times_mean_free_path_along_best_axis_1e-16_ohm_m2": 10.1, "resistivity_times_mean_free_path_along_worst_axis_1e-16_ohm_m2": 20.4}, "ground_state": {"method": "r²SCAN", "program": "dft", "energy_above_hull_meV_per_atom": 24, "magnetic_order": "none"}, "notes_on_the_results": {"notes": ["The plasma frequency is 6.07 eV along c, 5.11 along a and 3.84 along b, with a root mean square of 5.09. On their own k-mesh, these sums have 0.47 states per eV and atom at the Fermi level.", "The resistivity times λ is 10.1 × 10⁻¹⁶ Ω m² along c, 12.6 along a and 20.4 along b, with a harmonic mean of 13.2.", "The remaining notes are on the crystal's structure and ground state.", "Another structure of this formula, one built by analogy with a form of CaPdCd₂, in space group Pnma, lies 14 meV per atom below the crystal."]}, "run_times": {"this_property": ["r²SCAN single point with band energies (8 atoms, 288 k-points, bands at 102 k-points): 19 s on 4 vCPUs (AMD EPYC).", "r²SCAN single point with band energies, 6 runs (8 atoms, 288 k-points): from 9 s (bands at 240 k-points) to 23 s (bands at 1,623 k-points) on 16 vCPUs (AMD EPYC), summing to 90 s.", "BoltzTraP2, band interpolation and Boltzmann transport, 4 runs (8 atoms, 6 bands): from 9 s (642 irreducible k-points) to 20 s (1,623 irreducible k-points) on 4 vCPUs (AMD EPYC), summing to 51 s.", "Together these used 29 vCPU-minutes."]}}